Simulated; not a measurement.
{"formula": "LiCaAlSi2", "space_group": "I-4m2", "property": "optical response and colour of a metal", "method": {"name": "r²SCAN", "program": "dft", "known_error": "In our tests on 21 metals, its reflectance near 633 nm missed the measured one by 4 percentage points in the median, but by 19 to 28 in copper, TiN and AuAl₂, and in an earlier test by 38 in VN."}, "notes": ["The spectrum is that of independent particles, without local fields or spin–orbit coupling. The free electrons' damping isn't calculated, but taken as 0.1 eV. The transitions between bands are smeared by 0.1 eV, and their lifetimes, which would smooth peaks and dips, are left out.", "A reflectance is a flat surface's at normal incidence, and the colour is that of its mirror reflection in daylight. They and ε are means over polarisations. The film is free-standing and has that mean ε, and the sunlight is AM1.5G. The sphere is far smaller than the wavelength, and a value for a range is a mean over photon energy.", "The lowest plasmon is taken as the first energy at which ε₁ rises through zero with an ε₂ under 2, or under 5 if that zero is sharp. The strongest peak of energy loss can lie far higher. Over 8 eV ε₁ often grazes zero, so the plasmon can be many eV wide, and another zero could have counted. Its energy hasn't been tested against measurement."], "structure": {"cell": {"a": 4.192, "c": 10.567}, "sites": [["Li", "2a", 0, 0, 0], ["Ca", "2c", 0, 0.5, 0.25], ["Al", "2b", 0, 0, 0.5], ["Si", "4f", 0, 0.5, 0.6383]], "relaxed_in": "r²SCAN", "starting_structure": "a calculated one from the Alexandria database"}, "values": {"unscreened_plasma_energy_of_free_electrons_eV": 3.03, "least_unscreened_plasma_energy_over_polarisations_eV": 2.95, "polarisation_of_plasmon_and_onset": "none, as they are those of the mean ε", "lowest_plasmon_eV": 14.57, "interband_onset_eV": null, "reflectance_percent": {"450 nm": 51, "550 nm": 48, "633 nm": 47, "650 nm": 46}, "permittivity_at_633_nm": {"ε1": 13, "ε2": 20}, "interband_ε2": {"0.5 eV": 22, "0.75 eV": 9.5, "1 eV": 7.4, "1.25 eV": 8.4, "1.5 eV": 11, "2 eV": 20, "3 eV": 17, "5 eV": 8.0}, "colour_CIELAB": {"L*": 74, "a*": 1, "b*": -3, "C*": 3}, "sunlight_absorbed_by_an_opaque_piece_percent": 54, "daylight_through_a_10_nm_film_percent": 23, "width_of_hyperbolic_range_eV": 0.0, "absorption_of_a_small_sphere_in_water_um2_per_um3": {"400 to 700 nm": 10, "700 to 1350 nm": 5.0}, "mean_interband_ε2_from_800_to_2500_nm": 10}, "ground_state": {"method": "r²SCAN", "program": "dft", "energy_above_hull_meV_per_atom": 0, "magnetic_order": "none"}, "notes_on_the_results": {"notes": ["The free electrons' plasma energy is 3.03 eV (3.0 across c and 3.2 along c). The mean ε₁ first rises through zero at 0.86 eV, but with an ε₂ of 9.4 that is too damped to count as a plasmon. The lowest zero that is sharp, or has little loss, is the plasmon at 14.57 eV.", "Up to 8 eV, the mean ε₂ of the transitions between bands has a local peak of 21 at 2.1 eV. It is already over 1 at 0.3 eV, the lowest energy that is looked at, so no onset is given. A clear window, in which it stays under 1 just above the plasmon, is looked for only where the plasmon lies under 5 eV.", "At 633 nm, by axis, ε is 12 + 12i across c and 14 + 35i along c. Depending on the polarisation, it reflects 41% across c and 58% along c, a contrast of 18 points by the unrounded values.", "Between 0.5 and 5 eV, a small sphere of it in water absorbs with its most prominent peak at 0.90 eV, where its cross-section for each volume is 9.6 μm² per μm³ and ε is −1.9 + 7.3i for the polarisation that absorbs most. By 5 eV that cross-section has risen further, to 62. The sphere's plasmon needs ε₁ near −3.5 and a small ε₂.", "From 2.28 eV to 3.09 eV, ε₁ is negative for one polarisation and positive for another, and that is the widest of several such stretches. But to count as hyperbolic it has to be larger in size than ε₂ in both, and no such range is 0.05 eV wide. Within that stretch it comes nearest at 2.60 eV, where ε is 14 + 13i across c and −5.3 + 21i along c."]}, "run_times": {"this_property": ["r²SCAN single point with independent-particle optics (5 atoms, 800 k-points, 400-point k-mesh for the optics, 46 bands, k·p interpolation between the k-points): 17 s on 4 vCPUs (AMD EPYC)."]}}